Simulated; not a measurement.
{"formula": "SiAs", "space_group": "C2/m", "property": "point defect", "of": {"defect": "N on As's site", "site": ["As", "4i", 0.3342, 0, 0.3282]}, "method": {"name": "HSE06 supercell at one k-point, with the atoms held where r²SCAN+rVV10 left them after a search in PBEsol, and corrected for its size", "program": "VASP 6.6.1, with our DFT code for the band gap and the permittivities, and pydefect 0.10.1 for the correction", "known_error": "This sort of defect wasn't checked systematically, but donors' levels deeper than 0.1 eV were 0.3 eV from measured ones on average, and anion vacancies' 0.5 eV."}, "notes": ["Charges from +2 to −2 were calculated, in a supercell of 48 atoms whose images lie 9.8 Å apart. There, at one mean-value k-point, away from Γ, VASP relaxed 16 defect structures with PBEsol, and then, with r²SCAN+rVV10, the best at each charge that the defect held. A relaxation stops, often at its first step in the second functional, once it is predicted to gain under 4 meV more in the first or 8 meV in the second, and that gain is counted. One that runs out of steps may have up to 50 meV left. The size correction (after Kumagai and Oba) uses a static permittivity of 7.7 to 11.7 by axis. Of three sites it is on the one that is lowest at a charge of 0, by 0.14 and 0.20 eV in PBEsol. Its other charges were started only there, and on another site its levels may differ.", "VASP then ran HSE06 on one of the defect's structures and on the perfect cell, with the atoms held. Those are the states that were stable in r²SCAN or might become so, and the hybrid hasn't tested any other charge. The valence-band top is the perfect cell's highest level, moved by r²SCAN's step from its k-point to the true top, and the gap of 1.5 eV is HSE06's by our DFT code.", "An electron that might trap itself beside it wasn't sought. Only the nearest neighbours are listed, so longer bonds may be left out.", "The remaining notes are on the crystal's structure and ground state.", "The gap in r²SCAN+rVV10 is typically 20 to 30% too narrow, by our tests."], "structure": {"cell": {"a": 16.235, "b": 3.67, "c": 9.63, "beta": 107.04}, "sites": [["Si", "4i", 0.0665, 0, 0.0901], ["Si", "4i", 0.2629, 0, 0.7063], ["Si", "4i", 0.368, 0, 0.5853], ["As", "4i", 0.0383, 0, 0.322], ["As", "4i", 0.3342, 0, 0.3282], ["As", "4i", 0.3496, 0, 0.9524]], "relaxed_in": "r²SCAN+rVV10", "starting_structure": "a calculated one from the Open Quantum Materials Database"}, "values": {"host_band_gap_eV": 1.52, "stable_charges": [0], "transition_levels": []}, "ground_state": {"method": "r²SCAN+rVV10", "program": "our DFT code", "energy_above_hull_meV_per_atom": 0, "magnetic_order": "none"}, "notes_on_the_results": {"notes": ["The defect is neutral at every Fermi level, with no level found in the gap. No positive state was found to be stable in the gap. No negative state was found to be stable in the gap.", "Counting from the valence-band top, the study from r²SCAN+rVV10's energies, in the same gap, has no level in the gap.", "At a charge of 0, it has 3 Si at 1.81 Å, where As had 3 Si at 2.38 Å, and lies 1.0 Å off the site."]}, "run_times": {"this_property": ["Our DFT code, r²SCAN single point, 2 runs (12 atoms): 6 s (36 k-points) and 26 s (144 k-points) on 4 vCPUs (Intel Xeon).", "Our DFT code, r²SCAN single point with band energies, 5 runs (12 atoms): from 7 s (36 k-points, bands at 15 k-points) to 22 s (36 k-points, bands at 90 k-points) on 4 vCPUs, summing to 61 s.", "Our DFT code, HSE06 single point with band energies (12 atoms, 60 k-points, bands at 4 k-points): 1.9 min on 16 vCPUs (AMD EPYC).", "Our DFT code, r²SCAN DFPT Γ-point phonons, permittivity and Born charges with their ground state (12 atoms, 96 k-points, further k-points of its own for the field's response): 77 s on 16 vCPUs (AMD EPYC).", "pydefect, finite-size charge corrections, 14 runs: 2 s each on 4 vCPUs (AMD EPYC), summing to 28 s.", "Its runs, timed or not, include those on the perfect crystal, and the semilocal search for the defect's structures."]}}